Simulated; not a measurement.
{"formula": "BeAl2O4", "space_group": "Pnma", "property": "the electronic and static permittivities, Born charges and optical vibrations at Γ", "method": {"name": "the dielectric response, starting from the crystal as relaxed in BLYP", "program": "our DFT code", "run_in": "BLYP", "as_run": ["Our DFT code calculated the response to a field and the vibrations at Γ by perturbation theory in BLYP, for the relaxed crystal."], "by_quantity": ["birefringence: BLYP, of the electrons alone, at long wavelengths; in size", "refractive index: BLYP, of the electrons alone, at long wavelengths"], "in_general": "Perturbation theory gives the electronic permittivity and, except in most magnets, the Born charges. Where it can't take the ground state's functional, another stands in. Harmonic vibrations give the ions' part. Against measurements, r²SCAN's electronic permittivity was typically 5% off (HSE06's 2%), at worst 31% high or 66% low, and the top frequency 3%. Across 120 crystals, r²SCAN's static permittivity was typically 4% off below 20, and 21% above. Our DFT code gives the electrons' response and force constants. A repeat uses VASP. Our own scripts take slopes where runs give only forces or Berry phases, impose symmetry and sum rules, find the modes, and apply Gonze and Lee's formulas."}, "notes": ["Our DFT code calculated the response to a field and the vibrations at Γ by perturbation theory in BLYP, for the relaxed crystal."], "values": {"electronic_permittivity": 3.11, "static_permittivity": 10.0, "refractive_index": 1.764, "birefringence": 0.009, "lowest_optical_vibration_at_Γ_in_cm⁻¹": 137, "highest_vibration_at_Γ_without_the_longitudinal_shift_in_cm⁻¹": 917, "highest_vibration_at_Γ_with_the_longitudinal_shift_in_cm⁻¹": 1039}, "structure": {"cell": {"a": 9.563, "b": 5.562, "c": 4.483}, "sites": [["Be", "4c", 0.0926, 0.25, 0.434], ["Al", "4a", 0, 0, 0], ["Al", "4c", 0.2736, 0.25, 0.9945], ["O", "4c", 0.0906, 0.25, 0.7873], ["O", "4c", 0.4339, 0.25, 0.2411], ["O", "8d", 0.1624, 0.0166, 0.2589]], "relaxed_in": "BLYP", "starting_structure": "a measured one from the Crystallography Open Database"}, "notes_on_the_results": {"notes": ["Electronic permittivity ε∞, with the ions held: 3.11 along a, 3.13 along b and 3.09 along c, with a mean of 3.11. Well below the gap and above the vibrations, the mean gives a refractive index of 1.764, and the birefringence is 0.009.", "Born charges in e, as means over directions: Be +1.77 (principal values +1.61, +1.71 and +1.99), Al1 +2.87 (principal values +2.70, +2.73 and +3.20), Al2 +3.09, O1 −1.93 (principal values −2.21, −1.80 and −1.80), O2 −1.94 (principal values −2.23, −1.81 and −1.76), O3 −1.93 (principal values −2.23, −1.82 and −1.74).", "Static permittivity, with the ions free and the cell held: 10.6 along a, 10.3 along b and 9.23 along c, with a mean of 10.0. Of the 6.92 that the ions add to the mean, 0.97 comes from the vibration at 493 cm⁻¹ (kinetic energy 50% O and 46% Al), 0.91 from that at 454 cm⁻¹ (64% Al, 22% O and 13% Be) and 0.82 from that at 475 cm⁻¹ (51% O and 45% Al). The lowest vibration that adds 0.1 or more is at 325 cm⁻¹ (82% Al and 18% O), and adds 0.33. The polar vibrations' mean frequency, weighted by what each adds and taken over inverse squares, is 428 cm⁻¹.", "Optical vibrations at Γ, without the longitudinal shift, run from 137 to 917 cm⁻¹, and number 81. The lowest one's kinetic energy is 47% Al and 45% O, and the highest one's 79% Be and 15% O. With the field that a long polar wave brings, the highest frequency in any direction is 1039 cm⁻¹, and that vibration's kinetic energy is 60% Be and 34% O."]}, "run_times": {"this_calculation": ["Our DFT code, BLYP DFPT Γ-point phonons, permittivity and Born charges with their ground state (28 atoms, 40 k-points, 48-point k-mesh for the field's response in a reduced basis): 99 s on 16 vCPUs (Intel Xeon)."]}}